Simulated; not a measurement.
{"formula": "LaCuGa3", "space_group": "I-4m2", "property": "orbital make-up of the electronic states", "method": {"name": "r²SCAN, with Löwdin's projections of the states", "program": "our DFT code", "known_error": "In our tests on 61 crystals, our DFT code and VASP agreed within 0.05 eV on a centre and 1 point on a share nine times in ten, but another choice of orbitals often changes a share by 10 to 60% of itself, and typically moves a centre by 0.1 eV, or by 0.3 for an early metal's d and 0.7 for a metal's p."}, "notes": ["Our DFT code projects the states on free atoms' orbitals, made orthogonal by Löwdin's method, and our own script averages over energy, so counts and shares are approximate.", "A shell's centre is the mean energy of the middle 80% of its filled states, over all its element's atoms, and its marks are the means around their 10% and 90% points. Its count includes its share of the bonds, so a formally empty shell has one too.", "Energies are from the Fermi level, and states are counted down to −12 eV, or −17 for La 5d, Ga 4s and Ga 4p. A shell may have gaps between its marks, so its centre is a mean and needn't be a level. Weight in a distant band can pull a mark far out, and the centre too.", "Densities of states are of both spins, and are converged to about 5%, except beside narrow peaks and in dips. Those at the Fermi level are averaged over about 0.1 eV, so beside a steep edge they take in its tail.", "The rest of the states lies in shells that aren't named, such as most elements' outer s, or in no orbital, as between the atoms. Most metals' empty p shells aren't projected on, so their neighbours' counts and shares take in part of that weight.", "The d shell of La is wide enough to take in part of the neighbours' states, so its weight in the filled states and at the Fermi level can be too high.", "The f shell of La is empty in the free atom, so its count is mixed in from other states, and its weight in the filled states and at the Fermi level depends much on the projection."], "structure": {"cell": {"a": 4.252, "c": 10.526}, "sites": [["La", "2a", 0, 0, 0], ["Cu", "2c", 0, 0.5, 0.25], ["Ga", "2d", 0, 0.5, 0.75], ["Ga", "4e", 0, 0, 0.3802]], "relaxed_in": "r²SCAN", "starting_structure": "a calculated one from the Materials Project"}, "values": {"filled_shells": {"La 5d": {"electrons_per_atom": 2.2, "centre_eV": -2.36, "lower_mark_eV": -7.2, "upper_mark_eV": -0.4}, "La 4f": {"electrons_per_atom": 0.2, "centre_eV": -1.72, "lower_mark_eV": -4.9, "upper_mark_eV": -0.2}, "Cu 3d": {"electrons_per_atom": 9.7, "centre_eV": -3.14, "lower_mark_eV": -3.7, "upper_mark_eV": -2.3}, "Ga 4s": {"electrons_per_atom": 1.0, "centre_eV": -6.97, "lower_mark_eV": -9.5, "upper_mark_eV": -2.6}, "Ga 4p": {"electrons_per_atom": 2.2, "centre_eV": -3.14, "lower_mark_eV": -7.6, "upper_mark_eV": -0.8}}, "states_at_the_fermi_level_per_eV_per_atom": 0.27, "mean_states_per_eV_per_atom_in_ranges_from_the_fermi_level": {"−1.5 to 0 eV": 0.47, "−0.3 to 0 eV": 0.31, "0 to 0.3 eV": 0.24, "0 to 1.5 eV": 0.33}, "shares_at_the_fermi_level_percent": {"Ga 4p": 45, "La 5d": 33, "Cu 3d": 6, "La 4f": 6, "Ga 4s": 4, "the rest": 6}, "states_at_the_fermi_level_per_eV_per_atom_of_its_element": {"La 5d": 0.44, "La 4f": 0.075, "Cu 3d": 0.085, "Ga 4s": 0.016, "Ga 4p": 0.2}}, "ground_state": {"method": "r²SCAN", "program": "our DFT code", "energy_above_hull_meV_per_atom": 20, "magnetic_order": "none"}, "notes_on_the_results": {"notes": ["Within 1.5 eV of the Fermi level the density of states, per eV and atom and averaged over about 0.1 eV, is highest (0.83) at −1.10 eV. It stays above half of that from −1.33 to −0.63 eV. Within 1.5 eV of the Fermi level it is lowest (0.19) at +0.30 eV.", "The remaining notes are on the crystal's structure and ground state.", "The crystal lies 20 meV per atom above another structure of this formula, a measured one (COD 4344611) in space group I4mm."]}, "run_times": {"this_property": ["Our DFT code, r²SCAN single point with density of states (5 atoms, 9×9×9 k-mesh, 17×17×17 k-mesh for the density of states): 92 s on 4 vCPUs (Intel Xeon)."]}}